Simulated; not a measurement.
{"material": "amorphous SiO₂/largely crystalline HfO₂ with an oxide layer of 75% Ti and 25% Y", "family": "dipole layers between amorphous silica and largely crystalline hafnia", "design": {"dopant": "Ti", "codopant": "Y", "share": 25}, "added_cations_1e14_per_cm2": {"Ti": 5.44, "Y": 1.81}, "method": "Learned potentials made this structure. NEP89 quenched the two films, and PET-MAD relaxed them, and then, with every mass set to 25 u, melted the middle of the stack at 5000 K, held it at 3200 K for 4.5 ps, cooled it to 1400 K in 9 ps and then to 100 K, and relaxed it. r²SCAN at 500 eV (PAW, Γ point, dipole correction) then relaxed it for up to 12 steps, towards 0.12 eV/Å. Atoms tagged 0 stayed where the potentials put them, and those tagged 2 moved as one body. The undoped stacks' and crystalline oxides' values were calculated beforehand in the DFT code, with the same PAW files. A threshold shift is the vacuum step of a blank, which is the same stack with a layer of HfO₂, less this stack's.", "check_against_measurements": "This method missed its check: for six elements, differences between mean shifts were 0.32 V off, where 0.25 was allowed and predicting no change gives 0.44. That supports a large change's direction, and not its size. The other quantities are unchecked. Measured with Ti alone, in other stacks: about +0.25 V for 1 nm of its oxide (Maeng et al., Applied Physics Letters 96, 082905, 2010). Measured with Y alone, in other stacks: −0.14 V for 0.1 nm of its oxide, and −0.22 V for 0.7 nm (Zheng et al., IEEE Transactions on Electron Devices, 2022).", "limits": "There is no silicon channel, gate metal or fixed charge, and the layer was put at the interface by hand. The potentials have no explicit long-range electrostatics. PET-MAD's energies favour large dipoles more than r²SCAN's do, so it probably exaggerates differences between layers. The slab's free faces can set its gap. The melt's height is fixed by an assumed volume for each oxide, which the added thickness mostly repeats.", "note": "This is one small glass. Its step scatters from glass to glass by 0.6 to 1.2 V, depending on the layer, so only the mean of many is a prediction. A state's shares are as the DFT code divides it among the atoms, and another division would give other shares.", "zero_of_the_shifts": "The blank only adds HfO₂ to HfO₂, which should shift nothing, yet its vacuum step lies 0.26 ± 0.05 V from that of the stack with no layer, for an unknown cause. So the zero of these shifts is unsure by about that much, and those from the blank were mostly more negative than the measured ones. This layer's mean shift is negative from the blank and positive from the stack with no layer, so the calculation doesn't show which way it moves a threshold.", "threshold_shift_of_all_cells_V": {"mean": -0.105, "standard_error": 0.063, "cells": 127, "mean_from_the_stack_with_no_layer": 0.158}, "r2SCAN": {"vacuum_step_hafnia_less_silica_eV": -1.12, "slab_gap_eV": 2.527, "highest_filled_state_shares": {"O": 0.95, "Si": 0.0, "Hf": 0.05, "Ti": 0.0, "Y": 0.0}, "lowest_empty_state_shares": {"O": 0.21, "Si": 0.01, "Hf": 0.01, "Ti": 0.77, "Y": 0.0}, "threshold_shift_V": 0.373, "largest_force_left_eV_per_angstrom": 0.092, "dopants": {"Ti": {"effective_coordination_number": 4.59, "oxygen_bond_angstrom": 1.884, "share_of_its_oxygens_on_Si": 0.32, "share_of_its_oxygens_on_Hf": 0.42}, "Y": {"effective_coordination_number": 5.18, "oxygen_bond_angstrom": 2.243, "share_of_its_oxygens_on_Si": 0.2, "share_of_its_oxygens_on_Hf": 0.5}}, "Si_O_Si_bridges": 43, "oxygens_on_one_Si": 10, "O_O_bonds": 0}, "structure_from_the_learned_potentials": {"cell_angstrom": [10.5, 10.5, 29.0], "elements": "O Si Si O Si Si O O O O O O O O Si Si O Si O O Si O Si O O O O O O O O O Si Si Si Si O Si O O O O O O O O O Si Si Si O O Si O Si Si Si O O Si O Si O O O O O O O O Si O O O O Hf O Hf Hf O O Hf O O Hf O O O O O O O O O Hf O O O O Hf Hf O Hf Hf Hf O O Hf O Hf O O Hf Hf Hf O Hf O Hf Hf O Hf O O O O O O O O O O O O Hf O O Hf O O Hf Hf O O O O Ti Ti Ti O O Y Y O Ti O O O O O Ti O O Ti O O O", "tags": "00111101010010011110101010000111100000111001111110000100010111100000100121211221211121122222111212121221122221222221121211111112212111122221121211111111111111111111111", "positions_angstrom": [[3.792, 8.636, 7.712], [7.759, 6.128, 5.979], [9.77, 1.007, 9.39], [6.142, 0.509, 10.234], [10.5, 8.717, 8.953], [0.927, 10.197, 11.201], [2.529, 9.743, 5.783], [3.916, 5.035, 9.858], [0.84, 8.974, 7.586], [9.706, 7.319, 9.093], [9.82, 1.981, 8.115], [0.315, 0.647, 6.095], [1.008, 8.847, 10.267], [5.934, 2.507, 5.689], [5.158, 8.145, 8.453], [6.033, 0.59, 13.438], [8.199, 3.466, 11.877], [3.176, 1.233, 9.126], [5.066, 1.882, 13.619], [5.305, 6.587, 8.071], [2.307, 2.998, 15.653], [7.894, 6.068, 7.59], [3.074, 3.931, 10.719], [7.062, 10.428, 5.643], [6.493, 3.068, 9.76], [6.581, 5.103, 5.531], [7.075, 1.338, 7.841], [5.059, 8.904, 5.406], [7.426, 7.683, 5.57], [5.101, 8.583, 10.026], [5.244, 10.04, 12.409], [2.808, 2.665, 9.753], [7.407, 4.166, 10.532], [0.003, 4.905, 6.118], [1.467, 10.311, 6.868], [2.9, 5.617, 5.912], [6.392, 8.9, 7.711], [5.436, 4.038, 5.996], [4.052, 3.549, 11.947], [1.654, 4.401, 11.344], [8.724, 1.509, 10.484], [0.161, 3.307, 5.965], [8.515, 2.015, 5.792], [6.719, 5.371, 11.294], [1.73, 0.026, 12.543], [0.7, 0.949, 10.199], [3.479, 0.132, 10.336], [8.62, 1.881, 12.065], [6.095, 1.633, 9.076], [7.073, 1.446, 6.222], [10.377, 5.223, 7.717], [4.625, 1.343, 8.42], [3.629, 8.592, 6.076], [8.67, 4.795, 9.675], [6.535, 8.962, 6.072], [9.963, 1.967, 6.495], [4.356, 5.309, 8.336], [2.58, 2.886, 14.034], [9.2, 5.596, 5.397], [4.122, 3.158, 13.499], [7.418, 1.063, 12.729], [4.97, 10.034, 10.795], [9.44, 9.958, 8.997], [1.372, 5.433, 5.444], [4.016, 4.548, 5.325], [2.956, 5.472, 7.538], [5.168, 4.098, 7.612], [2.117, 0.875, 7.942], [0.866, 2.476, 16.197], [3.246, 7.139, 5.504], [9.157, 5.873, 8.57], [9.273, 7.096, 18.199], [4.15, 7.329, 23.675], [2.281, 3.506, 18.264], [0.653, 10.143, 23.63], [5.801, 10.168, 19.399], [4.144, 8.969, 19.903], [0.652, 3.523, 22.14], [4.153, 8.775, 22.153], [9.866, 4.397, 17.803], [5.904, 4.938, 21.658], [2.233, 4.966, 19.626], [3.126, 7.759, 15.593], [7.358, 5.549, 17.581], [4.152, 3.522, 22.142], [9.975, 1.756, 12.952], [3.557, 2.239, 16.349], [5.904, 10.188, 21.668], [0.652, 4.888, 23.615], [7.65, 10.142, 23.629], [7.654, 4.89, 23.615], [2.402, 4.937, 21.659], [7.597, 6.302, 20.121], [9.373, 0.414, 15.228], [2.433, 10.139, 19.502], [7.65, 2.085, 23.671], [9.305, 1.457, 17.581], [7.65, 7.329, 23.674], [7.773, 3.754, 19.977], [5.901, 6.185, 23.245], [7.267, 7.497, 18.578], [4.15, 2.083, 23.673], [0.652, 8.776, 22.155], [0.327, 2.701, 18.255], [7.52, 1.118, 16.322], [2.403, 2.408, 21.858], [9.402, 7.662, 21.863], [7.652, 8.776, 22.154], [9.401, 10.188, 21.673], [6.099, 4.839, 19.531], [5.901, 7.662, 21.862], [2.401, 10.189, 21.671], [9.401, 6.183, 23.245], [9.4, 0.941, 23.254], [2.402, 6.184, 23.245], [0.868, 8.933, 19.966], [9.242, 5.247, 19.595], [0.652, 2.085, 23.67], [6.259, 4.646, 16.084], [5.901, 0.937, 23.252], [0.308, 8.601, 14.13], [0.767, 7.654, 18.43], [0.108, 9.233, 17.085], [4.069, 0.98, 19.452], [0.512, 3.66, 20.044], [5.83, 8.819, 17.763], [1.327, 0.921, 18.389], [9.401, 2.41, 21.859], [4.156, 10.141, 23.627], [0.746, 6.982, 16.347], [4.153, 4.888, 23.615], [5.343, 6.604, 18.937], [6.359, 0.976, 17.971], [2.349, 4.645, 15.883], [4.14, 7.645, 17.619], [9.403, 4.937, 21.658], [5.9, 2.409, 21.859], [7.651, 3.524, 22.141], [2.402, 7.663, 21.863], [4.158, 3.953, 19.976], [4.071, 2.538, 18.233], [2.402, 0.939, 23.253], [7.416, 9.034, 19.883], [0.652, 7.329, 23.674], [4.824, 6.174, 16.303], [9.944, 9.879, 11.985], [0.975, 5.319, 12.787], [0.242, 0.242, 13.752], [1.431, 8.54, 15.677], [2.44, 6.103, 13.495], [5.551, 3.763, 17.847], [9.478, 5.657, 16.129], [8.154, 5.569, 12.916], [7.2, 2.897, 15.743], [3.375, 5.858, 15.071], [7.597, 5.588, 14.959], [2.506, 8.962, 17.768], [10.287, 6.49, 11.971], [2.624, 6.501, 18.435], [4.693, 4.428, 14.429], [9.802, 8.129, 12.648], [1.435, 0.029, 15.25], [8.223, 7.765, 13.114], [0.131, 0.454, 16.616], [10.21, 4.935, 14.047], [6.437, 0.115, 14.927], [0.568, 6.176, 19.83]]}, "structure_after_r2SCAN": {"cell_angstrom": [10.5, 10.5, 29.0], "elements": "O Si Si O Si Si O O O O O O O O Si Si O Si O O Si O Si O O O O O O O O O Si Si Si Si O Si O O O O O O O O O Si Si Si O O Si O Si Si Si O O Si O Si O O O O O O O O Si O O O O Hf O Hf Hf O O Hf O O Hf O O O O O O O O O Hf O O O O Hf Hf O Hf Hf Hf O O Hf O Hf O O Hf Hf Hf O Hf O Hf Hf O Hf O O O O O O O O O O O O Hf O O Hf O O Hf Hf O O O O Ti Ti Ti O O Y Y O Ti O O O O O Ti O O Ti O O O", "tags": "00111101010010011110101010000111100000111001111110000100010111100000100121211221211121122222111212121221122221222221121211111112212111122221121211111111111111111111111", "positions_angstrom": [[3.792, 8.636, 7.712], [7.759, 6.128, 5.979], [9.733, 1.015, 9.392], [6.124, 0.468, 10.216], [10.479, 8.727, 8.942], [0.824, 10.191, 11.221], [2.529, 9.743, 5.783], [3.884, 5.03, 9.853], [0.84, 8.974, 7.586], [9.685, 7.329, 9.08], [9.82, 1.981, 8.115], [0.315, 0.647, 6.095], [0.951, 8.854, 10.279], [5.934, 2.507, 5.689], [5.158, 8.145, 8.453], [5.916, 0.548, 13.402], [8.118, 3.472, 11.848], [3.172, 1.237, 9.117], [4.902, 1.802, 13.581], [5.305, 6.587, 8.071], [2.088, 2.806, 15.601], [7.894, 6.068, 7.59], [2.987, 3.935, 10.672], [7.062, 10.428, 5.643], [6.462, 3.046, 9.743], [6.581, 5.103, 5.531], [7.075, 1.338, 7.841], [5.059, 8.904, 5.406], [7.426, 7.683, 5.57], [5.08, 8.557, 10.023], [5.18, 9.979, 12.376], [2.76, 2.672, 9.696], [7.372, 4.161, 10.479], [0.003, 4.905, 6.118], [1.467, 10.311, 6.868], [2.9, 5.617, 5.912], [6.392, 8.9, 7.711], [5.436, 4.038, 5.996], [3.902, 3.499, 11.929], [1.549, 4.41, 11.249], [8.66, 1.503, 10.471], [0.161, 3.307, 5.965], [8.515, 2.015, 5.792], [6.636, 5.37, 11.184], [1.595, -0.039, 12.588], [0.647, 0.952, 10.225], [3.459, 0.139, 10.326], [8.51, 1.882, 12.05], [6.09, 1.608, 9.074], [7.073, 1.446, 6.222], [10.377, 5.223, 7.717], [4.625, 1.343, 8.42], [3.629, 8.592, 6.076], [8.66, 4.78, 9.658], [6.535, 8.962, 6.072], [9.963, 1.967, 6.495], [4.356, 5.309, 8.336], [2.388, 2.719, 13.979], [9.2, 5.596, 5.397], [3.917, 3.042, 13.46], [7.278, 1.098, 12.701], [4.936, 10.011, 10.77], [9.42, 9.968, 8.973], [1.372, 5.433, 5.444], [4.016, 4.548, 5.325], [2.956, 5.472, 7.538], [5.168, 4.098, 7.612], [2.117, 0.875, 7.942], [0.631, 2.294, 16.109], [3.246, 7.139, 5.504], [9.157, 5.873, 8.57], [9.036, 6.878, 18.128], [3.874, 7.103, 23.575], [2.068, 3.209, 18.202], [0.377, 9.917, 23.53], [5.496, 9.984, 19.325], [3.866, 8.749, 19.765], [0.376, 3.297, 22.04], [3.877, 8.549, 22.053], [9.601, 4.182, 17.709], [5.628, 4.712, 21.559], [2.002, 4.706, 19.519], [2.901, 7.618, 15.564], [7.123, 5.394, 17.501], [3.876, 3.296, 22.043], [9.844, 1.729, 12.962], [3.323, 2.004, 16.279], [5.628, 9.962, 21.569], [0.376, 4.662, 23.516], [7.374, 9.916, 23.53], [7.378, 4.664, 23.516], [2.126, 4.711, 21.56], [7.346, 6.119, 20.034], [9.15, 0.27, 15.14], [2.13, 9.943, 19.42], [7.374, 1.859, 23.571], [9.006, 1.269, 17.51], [7.374, 7.103, 23.574], [7.491, 3.559, 19.864], [5.625, 5.959, 23.146], [7.032, 7.331, 18.498], [3.874, 1.857, 23.574], [0.376, 8.55, 22.056], [0.09, 2.505, 18.152], [7.26, 1.038, 16.328], [2.127, 2.182, 21.758], [9.126, 7.436, 21.764], [7.376, 8.55, 22.054], [9.125, 9.962, 21.574], [5.836, 4.672, 19.442], [5.625, 7.436, 21.763], [2.125, 9.963, 21.571], [9.125, 5.957, 23.146], [9.124, 0.715, 23.155], [2.126, 5.958, 23.146], [0.595, 8.702, 19.885], [8.98, 5.04, 19.504], [0.376, 1.859, 23.57], [6.022, 4.552, 15.996], [5.625, 0.711, 23.152], [0.139, 8.494, 14.055], [0.522, 7.414, 18.364], [-0.227, 8.988, 17.003], [3.748, 0.766, 19.41], [0.258, 3.428, 19.942], [5.592, 8.684, 17.681], [0.961, 0.655, 18.313], [9.125, 2.184, 21.76], [3.88, 9.915, 23.527], [0.53, 6.777, 16.266], [3.877, 4.662, 23.516], [5.12, 6.455, 18.863], [5.913, 0.934, 17.904], [2.146, 4.447, 15.855], [3.884, 7.493, 17.591], [9.127, 4.711, 21.558], [5.624, 2.183, 21.759], [7.375, 3.298, 22.041], [2.126, 7.437, 21.763], [3.927, 3.72, 19.88], [3.943, 2.284, 18.124], [2.126, 0.713, 23.153], [7.133, 8.868, 19.804], [0.376, 7.103, 23.574], [4.59, 6.059, 16.247], [9.808, 9.887, 11.945], [0.759, 5.249, 12.702], [0.054, 0.182, 13.757], [1.208, 8.366, 15.632], [2.182, 6.004, 13.492], [5.262, 3.676, 17.72], [9.244, 5.475, 16.062], [7.977, 5.589, 12.862], [6.992, 2.796, 15.711], [3.128, 5.712, 15.052], [7.372, 5.505, 14.886], [2.194, 8.759, 17.693], [10.108, 6.463, 11.902], [2.407, 6.279, 18.372], [4.456, 4.309, 14.401], [9.637, 8.113, 12.558], [1.2, -0.145, 15.288], [8.054, 7.778, 13.049], [-0.152, 0.207, 16.595], [9.988, 4.849, 13.947], [6.294, 0.028, 14.874], [0.331, 5.924, 19.727]]}, "run_times": ["melt and quench of 2 cells with the learned potential PET-MAD, 64 runs (167 atoms): 3,027 to 7,310 s each on 4 vCPUs (AMD EPYC, Intel Xeon).", "r²SCAN relaxation, 128 runs (167 atoms): 113 to 884 s each on 16 vCPUs (AMD EPYC, Intel Xeon).", "HSE06 single point, 4 runs (167 atoms): 478 to 940 s each on 16 vCPUs (AMD EPYC, Intel Xeon)."]}